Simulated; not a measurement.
{"material": "amorphous Al₆₅Hf₃₀Ta₅ oxide", "family": "amorphous high-κ oxides", "design": {"base": "Al", "second": "Ta", "second_percent": 5, "third": "Hf", "third_percent": 30, "fourth": null, "fourth_percent": 0, "nitrogen": 0}, "nominal_atomic_percent": {"Al": 24.07, "Hf": 11.11, "O": 62.96, "Ta": 1.85}, "method": "The learned potential PET-MAD-S 1.6 cooled 6 melts of about 100 atoms (starting temperature 3700 to 4300 K) at 81 to 96 K/ps, with its pressure corrected to DFT's, to 45% of their starting temperature, and then to 300 K in a few ps. r²SCAN+rVV10 then relaxed each glass's atoms and volume at 0 K. Springs kept the hot anions from pairing. So fast a quench leaves more disorder than a real glass has, and the composition may really crystallise or unmix. VASP then calculated the cells in r²SCAN+rVV10 at one k-point, without spin. A cell counts as relaxed if no force is over 0.15 eV/Å. A learned potential proposes how the ions follow a strain or a field, and directions in which it slides are pinned. That can leave one cell's modulus a fifth too high. The moduli are Voigt's averages, an upper bound. Neighbours are counted within 1.32 times the cation's usual distance to its three nearest anions, and their means are over the cations. The mean bond length averages each kind of bond's median. The formation energy is from the elements' crystals and molecules, whose runs had their own cutoff and k-meshes, with no correction. The electrons' responses are plain r²SCAN's. The spectrum is of independent electrons on a finer mesh, with the empty bands raised by HSE06's shift. Tauc's line is fitted where α is 30,000 to 200,000 per cm, and no gap is given where it ends well below the cells' lowest transitions. The index is at 633 nm, from ε∞ in a finite field, with that spectrum's dispersion.", "check_against_measurements": {"summary": "Against measurements on dense films and bulk glasses of oxides and oxynitrides, this method's mean error, and its root-mean-square error in a change, were: density 1% low and 5% (45 cases); Young's modulus 18% low and 21% (29 cases); index 1% high and 3% (34 cases); dielectric constant κ 3% low and 37% (76 cases); Tauc gap 13% low and 23% (31 cases, and 1 with no value). Over amorphous materials of all sorts, they were 1% high and 2% for 50 bond lengths, and 1% high and 13% for 53 coordination numbers. No formation energy or thermal conductivity was compared.", "properties": {"density": {"bar": "met", "least_change_taken_as_resolved": "12%"}, "Young's modulus": {"bar": "missed, with an error in a change of 21% (23% among films), against a bar of 11% and 64% for predicting no change", "least_change_taken_as_resolved": "26%"}, "refractive index": {"bar": "missed, with an error in a change of 4.1% among films, against a bar of 3.5% and 19% for predicting no change", "least_change_taken_as_resolved": "7%"}, "dielectric constant κ": {"bar": "missed, with an error in a change of 37% (45% among films), against a bar of 15% and 90% for predicting no change", "least_change_taken_as_resolved": "57%"}, "Tauc gap": {"bar": "missed, with an error in a change of 23%, against a bar of 9% and 39% for predicting no change", "least_change_taken_as_resolved": "26%"}, "mean bond length": {"bar": "missed, with an error in a change of 2.7% among films, against a bar of 2% and 22% for predicting no change", "least_change_taken_as_resolved": "4%"}, "mean coordination number": {"bar": "missed, with an error in a change of 13% (15% among films), against a bar of 10% and 69% for predicting no change", "least_change_taken_as_resolved": "17%"}}}, "density_g_per_cm3": {"mean": 5.858, "standard_error": 0.039, "cells": 6}, "youngs_modulus_gpa": {"mean": 156.108, "standard_error": 4.01, "cells": 6}, "refractive_index": {"mean": 1.861, "standard_error": 0.004, "cells": 4}, "static_dielectric_constant": {"mean": 12.538, "standard_error": 0.363, "cells": 4}, "tauc_gap_ev": {"mean": 5.448, "standard_error": 0.116, "cells": 4}, "mean_coordination": {"mean": 5.256, "standard_error": 0.047, "cells": 6}, "mean_bond_length_angstrom": {"mean": 1.931, "standard_error": 0.004, "cells": 6}, "formation_energy_ev_per_atom": {"mean": -3.37, "standard_error": 0.006, "cells": 6}, "reuss_lower_bound_on_youngs_modulus_gpa": 144.031, "neighbours": {"Al": {"O": {"number": 4.641, "median_distance_angstrom": 1.808}}, "Hf": {"O": {"number": 6.478, "median_distance_angstrom": 2.115}}, "O": {"Al": {"number": 1.776, "median_distance_angstrom": 1.808}, "Hf": {"number": 1.145, "median_distance_angstrom": 2.115}, "Ta": {"number": 0.172, "median_distance_angstrom": 1.975}}, "Ta": {"O": {"number": 5.909, "median_distance_angstrom": 1.975}}}, "spectrum": {"note": "Near and below the gap it includes the defect states that so fast a quench leaves.", "photon_energy_ev": [4.4, 4.9, 5.4, 5.9, 6.4, 6.9, 7.4, 7.9, 8.4], "epsilon_2": [0.0, 0.001, 0.039, 0.173, 0.583, 1.232, 1.941, 2.584, 3.047]}, "notes_on_the_results": {"remarks": ["HSE06's highest filled and lowest empty levels at Γ, which may be a defect's, lie 5.29, 5.43, 4.82, 5.29 eV apart in the cells. It puts the six levels on each side of the gap 1.15 eV further apart, on average, than r²SCAN does.", "Tauc's line is fitted to the cells' mean r²SCAN spectrum of independent electrons, raised by that much, where α is 30,000 to 200,000 cm⁻¹. α first reaches 10,000 cm⁻¹ at 5.70 eV and 100,000 cm⁻¹ at 6.50 eV.", "The cells' own indices are 1.853, 1.857, 1.872, 1.864, and those cells' mean density is 5.860 g/cm³."]}, "run_times": ["melt and quench on the learned potential PET-MAD-S 1.6 (with VASP's single points, to correct its pressure), 6 runs (100 to 102 atoms): 4,837 to 5,953 s each on 4 vCPUs (AMD EPYC).", "r²SCAN+rVV10 relaxation in VASP, 6 runs (100 to 102 atoms): 247 to 517 s each on 16 vCPUs (AMD EPYC).", "r²SCAN response to a field in VASP, 4 runs (100 atoms): 890 to 1,333 s each on 16 vCPUs (AMD EPYC, Intel Xeon).", "r²SCAN+rVV10 force constants in VASP, 4 runs (100 atoms): 441 to 698 s each on 16 vCPUs (AMD EPYC).", "r²SCAN+rVV10 elastic constants in VASP, 6 runs (100 to 102 atoms): 826 to 1,442 s each on 16 vCPUs (AMD EPYC).", "HSE06 levels in VASP, 4 runs (100 atoms): 123 to 255 s each on 16 vCPUs (AMD EPYC).", "r²SCAN optical spectrum in VASP, 4 runs (100 atoms): 456 to 961 s each on 16 vCPUs (AMD EPYC, Intel Xeon)."]}